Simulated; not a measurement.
{"formula": "Ba5(BO3)3Br", "space_group": "C222_1", "property": "refractive index and optical absorption", "method": {"name": "r²SCAN by independent particles, moved to HSE06's gap, without excitons, local fields, phonons or spin–orbit coupling", "program": "dft", "known_error": "In our tests on 54 crystals with direct gaps over 1.2 eV, it missed the refractive index measured below the gap by 3% on average, while Abbe numbers were about a quarter too high, and absorption near the edge was often only half the measured."}, "notes": ["The remaining notes are on the crystal's structure and ground state.", "The gap in r²SCAN is typically 20 to 30% too narrow, by our tests."], "values": {"refractive_index_at_long_wavelengths": 1.76, "electronic_permittivity": 3.08, "refractive_index_at_589_nm": 1.78, "birefringence_at_long_wavelengths": 0.007, "birefringence_at_589_nm": 0.007, "abbe_number": 51, "onset_of_direct_absorption_at_1_per_μm_eV": 6.19, "onset_above_band_gap_eV": 0.77, "onset_of_direct_absorption_at_10_per_μm_eV": 6.9, "direct_absorption_at_589_nm_per_μm": 0, "efficiency_of_an_ideal_solar_cell_0.5_μm_thick_by_direct_absorption_percent": 0.0}, "structure": {"cell": {"a": 10.537, "b": 14.842, "c": 8.071}, "sites": [["Ba", "4a", 0.2417, 0, 0], ["Ba", "4b", 0, 0.3599, 0.25], ["Ba", "4b", 0, 0.6385, 0.25], ["Ba", "8c", 0.1394, 0.1314, 0.4334], ["B", "4a", 0.6236, 0, 0], ["B", "8c", 0.192, 0.2091, 0.0299], ["O", "4a", 0.4913, 0, 0], ["O", "8c", 0.1201, 0.1489, 0.1198], ["O", "8c", 0.1402, 0.2914, 0.9861], ["O", "8c", 0.1829, 0.3124, 0.4878], ["O", "8c", 0.186, 0.4995, 0.8494], ["Br", "4b", 0, 0.9433, 0.25]], "relaxed_in": "r²SCAN", "starting_structure": "a calculated one from the Materials Project"}, "ground_state": {"method": "r²SCAN", "program": "dft", "energy_above_hull_meV_per_atom": 0, "magnetic_order": "none"}, "notes_on_the_results": {"notes": ["Every transition is moved up by 1.03 eV, which makes the least direct gap 5.50 eV, as in HSE06. The band gap in HSE06 is 5.42 eV, and without phonons nothing is absorbed between the two.", "The transition across r²SCAN's least direct gap, at Γ, is weak: its Kane energy 2|p|²/m is 0.02 eV, as a mean over polarisations (0.00 along a, 0.04 along b and 0.02 along c). That is summed over the 2 transitions within about 0.03 eV of the lowest. The first transition at that point whose mean Kane energy is 1 eV or more lies 2.06 eV higher.", "Direct absorption that is under 1 per μm, but can still matter in a thick piece, begins at the least direct gap of 5.50 eV.", "The polarisations' onsets lie close together: their spread, from where one reaches 1 per μm to where all do, is 0.05 eV.", "Up to 13 eV, the mean ε₂, smoothed, has a peak of 4.0 at 9.5 eV.", "The onsets share the error of HSE06's gap. In our tests on crystals other than halides to which it gave 4 to 6 eV, HSE06 missed 14 measured band gaps by 0.4 eV on average, nearly always too narrow, and 28 edges of absorption by as much, either way."]}, "run_times": {"this_property": ["HSE06 single point with band energies (36 atoms, 8 k-points, bands at 3 k-points): 54 s on 16 vCPUs (AMD EPYC).", "r²SCAN single point with independent-particle optics, 2 runs (36 atoms, 36 k-points): 40 s (1 k-point for the optics, 118 empty bands) and 11 min (176 empty bands) on 16 vCPUs (AMD EPYC).", "Together these used 3.4 vCPU-hours."]}}